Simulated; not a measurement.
{"formula": "Rb8Co3O8", "space_group": "C2/m", "property": "orbital make-up of the electronic states", "method": {"name": "r²SCAN+U (U = 2.3 eV on Co), with Löwdin's projections of the states", "program": "our DFT code", "known_error": "In our tests on eleven compounds of Cr to Ni, VASP's U, which acts on other orbitals than our DFT code's, gave the d states 1 to 9 points more of the valence edge, in one made the lowest empty state another band's, and moved the d states' centre up by up to 0.4 eV and the anion's p down by up to 0.6 in the five where those were compared, while another choice of orbitals often changes a share by 10 to 60% of itself."}, "notes": ["Our DFT code projects the states on free atoms' orbitals, made orthogonal by Löwdin's method, and our own script averages over energy, so counts and shares are approximate.", "A shell's centre is the mean energy of the middle 80% of its filled states, over all its element's atoms, and its marks are the means around their 10% and 90% points. Its count includes its share of the bonds, so a formally empty shell has one too.", "What a shell has below the lowest energy that is counted, as in the 2s bands of N, O and F, is left out, so its count can be short.", "Energies are from the valence-band top, and states are counted down to −12 eV, or −17 for Rb 4p. A shell may have gaps between its marks, so its centre is a mean and needn't be a level. Weight in a distant band can pull a mark far out, and the centre too.", "The U lowers the filled states of the shell that it acts on and raises the empty ones, so these figures depend on its size.", "The shares of the highest filled and the lowest empty state are means over any states that are degenerate with them. Those within 0.3 eV can differ, since a flatter band nearby can outweigh that state.", "The rest of the states lies in shells that aren't named, such as most elements' outer s, or in no orbital, as between the atoms. Most metals' empty p shells aren't projected on, so their neighbours' counts and shares take in part of that weight.", "These states are calculated without spin–orbit coupling, which would split Rb 4p.", "The remaining notes are on the crystal's structure and ground state.", "In our tests on oxides, the gap in r²SCAN with a U missed measured ones by 0.5 eV on average, and was about as often too wide as too narrow.", "r²SCAN+U can choose the wrong magnetic order, or give one to a crystal that really has none."], "caution": "The crystal's structure or ground state is in some doubt; see the notes after the results.", "values": {"filled_shells": {"Rb 4p": {"electrons_per_atom": 6.0, "centre_eV": -10.49, "lower_mark_eV": -10.9, "upper_mark_eV": -10.2}, "Co 3d": {"electrons_per_atom": 7.0, "centre_eV": -4.29, "lower_mark_eV": -5.9, "upper_mark_eV": -1.3}, "O 2p": {"electrons_per_atom": 5.2, "centre_eV": -1.94, "lower_mark_eV": -4.0, "upper_mark_eV": -0.7}}, "shares_within_0.3_eV_of_the_valence_band_top_percent": {"O 2p": 74, "Co 3d": 21, "the rest": 5}, "shares_within_0.3_eV_of_the_conduction_band_bottom_percent": {"Co 3d": 93, "O 2p": 3, "the rest": 4}, "shares_of_the_highest_filled_state_percent": {"O 2p": 75, "Co 3d": 21, "the rest": 4}, "shares_of_the_lowest_empty_state_percent": {"Co 3d": 95, "the rest": 5}, "other_spins_edge_below_the_valence_band_top_eV": 0.67, "other_spins_edge_above_the_conduction_band_bottom_eV": 0.35, "top_and_bottom_have_opposite_spins": true}, "structure": {"cell": {"a": 20.187, "b": 5.692, "c": 8.159, "beta": 107.56}, "sites": [["Rb", "4i", 0.1065, 0, 0.4496], ["Rb", "4i", 0.1708, 0, 0.963], ["Rb", "4i", 0.3037, 0, 0.7081], ["Rb", "4i", 0.472, 0, 0.2593], ["Co", "2a", 0, 0, 0], ["Co", "4i", 0.3124, 0, 0.3029], ["O", "4i", 0.0197, 0, 0.81], ["O", "4i", 0.2285, 0, 0.3292], ["O", "4i", 0.322, 0, 0.095], ["O", "4i", 0.388, 0, 0.4846]], "relaxed_in": "r²SCAN+U (U = 2.3 eV on Co)", "starting_structure": "a calculated one from the Alexandria database"}, "ground_state": {"method": "r²SCAN+U", "program": "our DFT code", "energy_above_hull_meV_per_atom": 6, "magnetic_order": "ferromagnetic", "kind_of_order_is_decided_in_this_method": false}, "notes_on_the_results": {"notes": ["The highest energy at which Rb 4p holds most of the states is −10.04 eV, and the next band begins 4.00 eV above that.", "The remaining notes are on the crystal's structure and ground state.", "The magnetic order is undecided, since the lowest states are too close to rank with confidence.", "The electrons with a U may settle in several states, and this is the lowest that a search found in this cell."]}, "run_times": {"this_property": ["Our DFT code, r²SCAN+U single point with density of states (19 atoms, 100 k-points, 700-point k-mesh for the density of states, spin-polarised): 4.2 min on 16 vCPUs (Intel Xeon)."]}}